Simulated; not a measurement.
{"material": "amorphous SiO₂/largely crystalline HfO₂ with an oxide layer of 50% Cs and 50% Hg", "family": "dipole layers between amorphous silica and largely crystalline hafnia", "design": {"dopant": "Hg", "codopant": "Cs", "share": 50}, "added_cations_1e14_per_cm2": {"Cs": 3.63, "Hg": 3.63}, "method": "Learned potentials made this structure. NEP89 quenched the two films, and PET-MAD relaxed them, and then, with every mass set to 25 u, melted the middle of the stack at 5000 K, held it at 3200 K for 4.5 ps, cooled it to 1400 K in 9 ps and then to 100 K, and relaxed it. r²SCAN at 500 eV (PAW, Γ point, dipole correction) then relaxed it for up to 12 steps, towards 0.12 eV/Å. Atoms tagged 0 stayed where the potentials put them, and those tagged 2 moved as one body. The undoped stacks' and crystalline oxides' values were calculated beforehand in the DFT code, with the same PAW files. A threshold shift is the vacuum step of a blank, which is the same stack with a layer of HfO₂, less this stack's.", "check_against_measurements": "This method missed its check: for six elements, differences between mean shifts were 0.32 V off, where 0.25 was allowed and predicting no change gives 0.44. That supports a large change's direction, and not its size. The other quantities are unchecked. No measured shift was compared for Cs. No measured shift was compared for Hg.", "limits": "There is no silicon channel, gate metal or fixed charge, and the layer was put at the interface by hand. The potentials have no explicit long-range electrostatics. PET-MAD's energies favour large dipoles more than r²SCAN's do, so it probably exaggerates differences between layers. The slab's free faces can set its gap. The melt's height is fixed by an assumed volume for each oxide, which the added thickness mostly repeats.", "note": "This is one small glass. Its step scatters from glass to glass by 0.6 to 1.2 V, depending on the layer, so only the mean of many is a prediction. A state's shares are as the DFT code divides it among the atoms, and another division would give other shares.", "zero_of_the_shifts": "The blank only adds HfO₂ to HfO₂, which should shift nothing, yet its vacuum step lies 0.26 ± 0.05 V from that of the stack with no layer, for an unknown cause. So the zero of these shifts is unsure by about that much, and those from the blank were mostly more negative than the measured ones.", "threshold_shift_of_all_cells_V": {"mean": -1.656, "standard_error": 0.107, "cells": 99, "mean_from_the_stack_with_no_layer": -1.392}, "r2SCAN": {"vacuum_step_hafnia_less_silica_eV": -0.684, "slab_gap_eV": 2.443, "highest_filled_state_shares": {"O": 0.93, "Si": 0.05, "Hf": 0.0, "Cs": 0.01, "Hg": 0.01}, "lowest_empty_state_shares": {"O": 0.49, "Si": 0.03, "Hf": 0.02, "Cs": 0.01, "Hg": 0.45}, "threshold_shift_V": -0.282, "largest_force_left_eV_per_angstrom": 0.447, "dopants": {"Cs": {"effective_coordination_number": 5.3, "oxygen_bond_angstrom": 3.106, "share_of_its_oxygens_on_Si": 0.7, "share_of_its_oxygens_on_Hf": 0.43}, "Hg": {"effective_coordination_number": 2.84, "oxygen_bond_angstrom": 2.087, "share_of_its_oxygens_on_Si": 0.64, "share_of_its_oxygens_on_Hf": 0.55}}, "Si_O_Si_bridges": 42, "oxygens_on_one_Si": 12, "O_O_bonds": 0}, "HSE06_on_that_structure": {"vacuum_step_hafnia_less_silica_eV": -0.78, "slab_gap_eV": 3.592}, "structure_from_the_learned_potentials": {"cell_angstrom": [10.5, 10.5, 30.0], "elements": "O Si Si Si O O O Si O O O O O O O Si O O Si Si O O Si O O Si O O Si O Si O Si O Si O O O Si O O O O O Si Si O O O Si O O O O Si O O Si O O O O O Si O Si O Si Si Si O O O O Hf O O O Hf Hf O Hf O Hf Hf O O Hf O O O O Hf O O O O Hf Hf O O O Hf O O Hf O O O O Hf O Hf Hf O O Hf Hf Hf O O O O O O O O O Hf O O Hf Hf Hf Hf O O O O Hf O O O O Cs Hg Hg Cs O Cs Hg O Cs O O O Hg O", "tags": "00010101100101010011101101110001011110000001000010010101011110101100010112121211111222221212111212222222112122211212121121221211112122121122211111111111111111", "positions_angstrom": [[7.743, 0.365, 5.669], [9.655, 6.299, 8.288], [7.18, 1.645, 6.544], [8.758, 6.673, 11.35], [1.966, 5.513, 5.871], [2.929, 3.951, 9.838], [10.245, 7.582, 7.503], [2.162, 9.063, 10.375], [1.527, 10.43, 10.99], [6.762, 8.245, 5.475], [7.498, 1.3, 8.122], [10.04, 0.769, 13.354], [8.402, 5.485, 7.637], [4.003, 8.75, 14.285], [0.429, 5.288, 8.21], [8.938, 1.117, 12.246], [3.124, 0.401, 6.896], [3.268, 7.054, 7.634], [2.346, 6.014, 16.136], [2.216, 3.742, 11.271], [7.62, 5.691, 11.798], [9.973, 4.476, 5.918], [4.704, 7.608, 11.134], [4.176, 6.754, 12.405], [5.882, 6.712, 7.462], [1.126, 6.716, 11.905], [8.584, 8.284, 11.574], [7.207, 10.126, 10.18], [1.796, 0.036, 7.766], [5.55, 1.588, 6.345], [4.544, 6.226, 8.22], [1.32, 7.687, 10.604], [3.195, 3.532, 8.312], [9.2, 6.593, 9.773], [10.233, 1.908, 17.427], [8.288, 2.594, 12.305], [6.088, 2.104, 18.832], [1.057, 1.199, 8.66], [6.973, 10.341, 8.671], [4.412, 6.795, 5.335], [4.245, 4.676, 7.838], [9.366, 8.758, 5.483], [4.045, 2.17, 8.421], [3.264, 3.239, 12.414], [7.913, 9.271, 6.064], [8.308, 4.665, 6.24], [7.144, 5.593, 5.436], [2.264, 9.379, 8.811], [1.092, 2.594, 10.995], [2.872, 6.86, 6.056], [5.365, 10.351, 8.313], [4.779, 6.614, 9.807], [7.734, 9.245, 7.713], [3.67, 8.826, 10.877], [6.051, 6.814, 5.85], [9.626, 0.945, 10.723], [7.751, 3.126, 6.214], [7.355, 9.287, 11.542], [7.708, 0.016, 12.538], [1.795, 7.565, 13.108], [0.766, 6.089, 15.955], [1.903, 3.441, 7.3], [10.096, 6.422, 12.252], [0.908, 4.65, 6.777], [1.699, 5.207, 11.702], [3.346, 7.49, 13.66], [0.64, 10.018, 6.794], [0.274, 8.526, 6.303], [4.538, 0.976, 7.463], [0.687, 1.165, 10.312], [1.712, 7.989, 5.665], [6.041, 8.366, 11.629], [8.936, 7.571, 20.713], [2.225, 5.773, 22.843], [10.09, 2.191, 20.595], [10.198, 2.278, 22.637], [2.889, 6.998, 17.285], [2.226, 9.274, 22.846], [4.863, 2.096, 20.441], [4.814, 5.925, 20.495], [0.668, 1.171, 16.336], [10.174, 5.88, 20.488], [1.01, 9.227, 19.024], [3.691, 9.272, 24.244], [6.356, 0.529, 23.142], [7.471, 2.281, 22.844], [4.943, 5.779, 22.66], [6.356, 7.527, 23.142], [8.758, 1.264, 17.619], [4.986, 0.526, 24.616], [6.012, 5.926, 18.882], [7.802, 4.029, 24.66], [10.068, 9.237, 20.454], [5.7, 3.999, 20.839], [0.542, 4.007, 20.942], [7.468, 9.279, 22.847], [3.67, 7.649, 20.602], [3.691, 2.272, 24.244], [8.948, 2.278, 24.224], [10.24, 7.528, 24.591], [7.8, 0.53, 24.659], [10.197, 5.777, 22.637], [3.69, 5.773, 24.242], [4.943, 9.278, 22.661], [0.963, 7.51, 20.993], [2.263, 0.406, 19.443], [2.543, 7.522, 24.66], [8.945, 0.459, 20.759], [2.543, 4.023, 24.66], [4.987, 7.524, 24.617], [1.111, 0.523, 23.125], [2.825, 4.399, 16.298], [2.227, 7.492, 19.138], [1.111, 4.022, 23.122], [3.264, 2.198, 19.16], [2.543, 0.522, 24.665], [7.113, 4.053, 18.921], [8.948, 5.776, 24.224], [9.463, 5.428, 16.823], [3.679, 0.417, 20.886], [10.242, 4.024, 24.593], [8.728, 9.304, 18.919], [10.239, 0.527, 24.592], [4.987, 4.026, 24.618], [6.171, 7.559, 20.973], [4.944, 2.279, 22.661], [6.205, 0.553, 20.95], [8.836, 5.527, 14.965], [4.889, 9.275, 20.421], [3.09, 5.465, 19.642], [2.226, 2.271, 22.846], [7.59, 7.544, 19.175], [1.111, 7.524, 23.122], [8.947, 9.277, 24.224], [7.63, 0.563, 19.211], [7.47, 5.778, 22.845], [0.563, 6.175, 18.734], [7.763, 4.265, 17.157], [7.801, 7.527, 24.659], [6.356, 4.028, 23.143], [10.196, 9.277, 22.637], [3.498, 9.416, 18.824], [0.968, 0.505, 21.041], [8.444, 5.396, 19.65], [10.1, 8.96, 15.361], [2.899, 3.78, 14.332], [1.977, 3.969, 18.468], [4.704, 0.046, 16.232], [8.388, 2.734, 19.846], [6.182, 3.605, 10.587], [8.691, 4.16, 13.54], [6.287, 9.328, 18.932], [6.109, 6.493, 15.593], [10.386, 3.546, 17.295], [3.22, 6.256, 14.75], [0.564, 1.665, 18.861], [0.575, 2.259, 14.441], [8.411, 7.023, 17.434]]}, "structure_after_r2SCAN": {"cell_angstrom": [10.5, 10.5, 30.0], "elements": "O Si Si Si O O O Si O O O O O O O Si O O Si Si O O Si O O Si O O Si O Si O Si O Si O O O Si O O O O O Si Si O O O Si O O O O Si O O Si O O O O O Si O Si O Si Si Si O O O O Hf O O O Hf Hf O Hf O Hf Hf O O Hf O O O O Hf O O O O Hf Hf O O O Hf O O Hf O O O O Hf O Hf Hf O O Hf Hf Hf O O O O O O O O O Hf O O Hf Hf Hf Hf O O O O Hf O O O O Cs Hg Hg Cs O Cs Hg O Cs O O O Hg O", "tags": "00010101100101010011101101110001011110000001000010010101011110101100010112121211111222221212111212222222112122211212121121221211112122121122211111111111111111", "positions_angstrom": [[7.743, 0.365, 5.669], [9.655, 6.299, 8.288], [7.18, 1.645, 6.544], [8.838, 6.636, 11.384], [1.966, 5.513, 5.871], [2.9, 3.94, 9.828], [10.245, 7.582, 7.503], [2.244, 9.067, 10.393], [1.594, 10.439, 10.99], [6.762, 8.245, 5.475], [7.498, 1.3, 8.122], [10.286, 0.716, 13.092], [8.402, 5.485, 7.637], [4.027, 8.58, 14.399], [0.429, 5.288, 8.21], [9.019, 1.036, 12.158], [3.124, 0.401, 6.896], [3.268, 7.054, 7.634], [3.248, 5.414, 16.188], [2.209, 3.653, 11.256], [7.71, 5.684, 11.898], [9.973, 4.476, 5.918], [4.759, 7.626, 11.12], [4.234, 6.722, 12.337], [5.882, 6.712, 7.462], [1.245, 6.619, 12.047], [8.655, 8.262, 11.502], [7.197, 10.117, 10.184], [1.796, 0.036, 7.766], [5.55, 1.588, 6.345], [4.544, 6.226, 8.22], [1.504, 7.674, 10.809], [3.195, 3.532, 8.312], [9.261, 6.536, 9.796], [11.45, 1.19, 17.585], [8.361, 2.502, 12.263], [7.361, 1.219, 18.969], [1.057, 1.199, 8.66], [6.973, 10.341, 8.671], [4.412, 6.795, 5.335], [4.245, 4.676, 7.838], [9.366, 8.758, 5.483], [4.045, 2.17, 8.421], [3.272, 2.97, 12.276], [7.913, 9.271, 6.064], [8.308, 4.665, 6.24], [7.144, 5.593, 5.436], [2.264, 9.379, 8.811], [1.024, 2.58, 10.964], [2.872, 6.86, 6.056], [5.365, 10.351, 8.313], [4.806, 6.636, 9.79], [7.734, 9.245, 7.713], [3.78, 8.889, 10.841], [6.051, 6.814, 5.85], [9.637, 0.84, 10.624], [7.751, 3.126, 6.214], [7.418, 9.245, 11.521], [7.824, -0.049, 12.537], [1.932, 7.216, 13.384], [1.66, 5.402, 16.216], [1.903, 3.441, 7.3], [10.181, 6.441, 12.286], [0.908, 4.65, 6.777], [1.738, 5.09, 11.784], [3.552, 7.24, 13.761], [0.64, 10.018, 6.794], [0.274, 8.526, 6.303], [4.538, 0.976, 7.463], [0.708, 1.133, 10.292], [1.712, 7.989, 5.665], [6.101, 8.345, 11.658], [10.198, 6.652, 20.802], [3.511, 4.885, 22.969], [11.386, 1.309, 20.729], [11.484, 1.39, 22.762], [3.985, 6.265, 17.332], [3.512, 8.386, 22.972], [6.131, 1.224, 20.574], [6.084, 5.052, 20.64], [1.901, 0.633, 16.343], [11.452, 4.991, 20.597], [2.284, 8.38, 19.155], [4.978, 8.384, 24.369], [7.642, -0.358, 23.267], [8.758, 1.393, 22.97], [6.23, 4.891, 22.785], [7.642, 6.639, 23.267], [10.04, 0.412, 17.694], [6.273, -0.362, 24.742], [7.307, 5.047, 19.06], [9.088, 3.142, 24.786], [11.342, 8.347, 20.59], [6.987, 3.115, 20.946], [1.822, 3.119, 21.047], [8.755, 8.391, 22.972], [4.945, 6.772, 20.736], [4.978, 1.384, 24.369], [10.235, 1.39, 24.35], [11.527, 6.64, 24.716], [9.086, -0.358, 24.785], [11.483, 4.889, 22.762], [4.977, 4.885, 24.367], [6.23, 8.39, 22.786], [2.232, 6.641, 21.12], [3.557, -0.441, 19.588], [3.83, 6.634, 24.785], [10.226, -0.42, 20.882], [3.83, 3.135, 24.785], [6.273, 6.636, 24.742], [2.398, -0.365, 23.25], [3.821, 3.831, 16.165], [3.496, 6.653, 19.284], [2.398, 3.135, 23.247], [4.529, 1.365, 19.294], [3.829, -0.366, 24.79], [8.358, 3.16, 19.06], [10.235, 4.889, 24.349], [10.389, 4.588, 16.966], [4.946, -0.441, 21.037], [11.528, 3.136, 24.718], [10.013, 8.442, 19.038], [11.525, -0.361, 24.718], [6.273, 3.138, 24.743], [7.442, 6.688, 21.099], [6.231, 1.392, 22.786], [7.481, -0.321, 21.069], [9.77, 4.854, 15.106], [6.152, 8.415, 20.568], [4.437, 4.592, 19.655], [3.512, 1.383, 22.971], [8.804, 6.719, 19.32], [2.397, 6.636, 23.247], [10.234, 8.389, 24.35], [8.902, -0.3, 19.364], [8.757, 4.89, 22.97], [1.919, 5.336, 18.93], [8.777, 3.324, 17.203], [9.088, 6.639, 24.784], [7.642, 3.14, 23.268], [11.483, 8.389, 22.762], [4.793, 8.584, 18.962], [2.236, -0.356, 21.15], [9.856, 4.485, 19.475], [11.088, 8.141, 16.117], [3.389, 3.329, 14.228], [3.206, 3.194, 18.514], [5.567, -0.515, 16.217], [9.682, 1.843, 19.951], [6.259, 3.697, 10.606], [9.112, 3.801, 13.604], [7.561, 8.461, 19.085], [6.844, 5.595, 15.953], [11.526, 2.816, 17.515], [3.814, 5.915, 14.723], [1.856, 0.818, 18.922], [0.888, 0.851, 14.676], [9.424, 6.241, 17.501]]}, "run_times": ["melt and quench of 2 cells with the learned potential PET-MAD, 64 runs (158 atoms): 2,548 to 8,130 s each on 4 vCPUs (AMD EPYC, Intel Xeon).", "r²SCAN relaxation, 119 runs (158 atoms): 164 to 1,508 s each on 16 vCPUs (AMD EPYC, Intel Xeon).", "HSE06 single point, 3 runs (158 atoms): 474 to 675 s each on 16 vCPUs (AMD EPYC)."]}